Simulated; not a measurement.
{"formula": "Au5Si", "space_group": "P1", "property": "plasma frequency and Fermi velocity", "method": {"name": "r²SCAN", "program": "The DFT code and BoltzTraP2 26.3.1", "known_error": "In our tests on 28 metals, its plasma frequencies missed the measured ones by 13% in the median and were mostly too high, most of all in the magnets Fe and FeSn, at 1.7 and 2.6 times the measured."}, "notes": ["BoltzTraP2 interpolated the bands from 2738 irreducible k-points. The sums over the Fermi surface are at 300 K, without spin–orbit coupling. The plasma frequency is Drude's, unscreened. All electrons are taken to have one mean free path λ, which isn't calculated. Correlations that make electrons heavier are left out."], "structure": {"cell": {"a": 4.881, "b": 5.032, "c": 5.466, "alpha": 62.2, "beta": 84.56, "gamma": 70.17}, "sites": [["Au", "1a", 0, 0, 0], ["Au", "1a", 0.0128, 0.6282, 0.5904], ["Au", "1a", 0.3622, 0.2642, 0.1109], ["Au", "1a", 0.5212, 0.104, 0.6558], ["Au", "1a", 0.6447, 0.6161, 0.1954], ["Si", "1a", 0.0335, 0.1393, 0.4956]], "relaxed_in": "r²SCAN", "starting_structure": "a calculated one from the Alexandria database"}, "values": {"plasma_frequency_eV": 4.59, "rms_fermi_velocity_1e5_m_per_s": 8.04, "resistivity_times_mean_free_path_1e-16_ohm_m2": 20.2, "lowest_plasma_frequency_eV": 3.91, "highest_plasma_frequency_eV": 5.13, "resistivity_times_mean_free_path_along_best_axis_1e-16_ohm_m2": 17.1, "resistivity_times_mean_free_path_along_worst_axis_1e-16_ohm_m2": 25.9}, "ground_state": {"method": "r²SCAN", "program": "dft", "energy_above_hull_meV_per_atom": 51, "magnetic_order": "none"}, "notes_on_the_results": {"notes": ["The plasma frequency is 5.13 eV at 22° from [10−1], 4.65 at 20° from the normal to the bc plane and 3.91 at 7° from b, with a root mean square of 4.59. On their own k-mesh, these sums have 0.23 states per eV and atom at the Fermi level.", "The resistivity times λ is 17.1 × 10⁻¹⁶ Ω m² at 21° from the normal to the ab plane, 19.5 at 16° from the normal to the bc plane and 25.9 at 5° from b, with a harmonic mean of 20.2."]}, "run_times": {"this_property": ["r²SCAN single point with band energies, 6 runs (6 atoms, 432 k-points): from 17 s (bands at 347 k-points) to 27 s (bands at 1,369 k-points) on 16 vCPUs (AMD EPYC), summing to 2.2 min.", "BoltzTraP2, band interpolation and Boltzmann transport, 3 runs (6 atoms, 3 bands): from 11 s (347 irreducible k-points) to 55 s (2,738 irreducible k-points) on 4 vCPUs (Intel Xeon), summing to 79 s.", "Together these used 41 vCPU-minutes."]}}